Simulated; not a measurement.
{"series": "Wet etching of SiH(OH)₂–GeH₃, with 3 further water molecules", "what_changes": "the etchant", "about": "These values are gathered from the members' own records, and the series may have further members that aren't given here. A pair of members is compared in the methods that have both. The methods disagree on it if two put it in opposite orders, each by more than any stated margin, and it's otherwise too close to tell if one is within that margin. Signs are counted likewise. A percentage is null where the mean size is within the margin. Agreement between methods doesn't show that they're right.", "quantities": [{"quantity": "the free-energy barrier at 25 °C, in kJ/mol, as the largest rise from the separate reactants, their complex or an intermediate", "methods_and_checks": ["Each cluster is a free molecule, whose name gives the bond that breaks after a dash, or as atoms 1 and 2 of its SMILES, and one step's rate isn't a film's etch rate. The functionals' values are def2-TZVPD single points by PySCF 2.15.1, in SMD water unless another continuum is named, on B3LYP-D4's structures, which a learned potential proposed, and with B3LYP-D4's vibrations. Any CCSD(T) is Psi4 1.11's DLPNO, with MP2's correction to the basis limit and ωB97M-V's solvation. The separate reactants are the cluster alone, and the etchant with its waters, each at 1 mol/L but for water, which is pure. Every method's barrier is along the path whose top is the lowest found by ωB97M-V, though it may start from a minimum beside that path, and every method's highest free energy is on that same path, which needn't be the lowest by the other methods. These calculations missed their check against measurements. ωB97M-V's barriers are 13 kJ/mol (17%) off on average for molecules in water, and order 49 of 53 clearly different pairs rightly, but its differences are about as far off as the measured ones are large. Against films' etch rates it's 27 kJ/mol (30%) off for Si, Ge and their compounds, and 44 (54%) too low for metals' oxides. It orders only 24 of 35 clear pairs of films rightly, and wrongly makes nitride faster than silica in dilute HF, and Ge slower than Si in H₂O₂.", {"for": ["OH⁻", "H₃O⁺ (hydrolysis)", "water, helped by H₃PO₄", "water, helped by NH₃", "OH⁻ with N(CH₃)₄⁺"], "about": "Water's own path also runs in such a bath, so a barrier above water's doesn't mean that this etchant slows the step."}, {"for": ["H₃O⁺ (hydrolysis)"], "about": "H₃O⁺ has to stay beside the bond, and one of its own few waters attacks, so its barrier is probably higher than in a bath. "}, {"for": ["HF with H₃O⁺", "F⁻ with NH₄⁺", "HF₂⁻ with NH₄⁺", "OH⁻ with N(CH₃)₄⁺", "H₂O₂ with HF, as an oxidant", "H₂O₂ with F⁻, as an oxidant", "H₂O₂ with NH₃, as an oxidant", "H₂O₂ with HCl, as an oxidant", "H₂SO₅, as an oxidant"], "about": "The etchant's parts start together, and the cost of bringing them together from a dilute bath is left out."}, {"for": ["H₂O₂, as an oxidant", "HO₂⁻, as an oxidant", "H₂O₂ with HF, as an oxidant", "H₂O₂ with F⁻, as an oxidant", "H₂O₂ with NH₃, as an oxidant", "H₂O₂ with HCl, as an oxidant", "H₂SO₅, as an oxidant"], "about": "In our oxidations by peroxides, ωB97M-V is on average 14 kJ/mol (about 12% of the barrier) above CCSD(T) at 100 highest saddles whose O–O is over 1.7 Å, by up to 49, but on average level with it at 292 shorter ones. So a barrier with a long O–O is probably too high, and its choice between two mechanisms with unlike O–O lengths is unreliable."}, {"for": ["H₂O₂, as an oxidant", "HO₂⁻, as an oxidant", "H₂O₂ with HF, as an oxidant", "H₂O₂ with F⁻, as an oxidant", "H₂O₂ with NH₃, as an oxidant", "H₂O₂ with HCl, as an oxidant", "H₂SO₅, as an oxidant", "ClO⁻, as an oxidant"], "about": "The products' complex is the lowest oxidised form that was found, which may lie further steps beyond the last saddle."}, {"for": ["ClO⁻, as an oxidant"], "about": "The search sought only the transfer of the oxidant's O, and not of its Cl, which may be much faster."}], "members": [{"member": "water", "note": "Associative. Its record lists a doubt.", "ωB97M-V": 74.4, "PBE0-D3(BJ)": 77.0, "r²SCAN-D4": 70.2, "LC-ωPBE-D3(BJ)": 92.8, "ωB97M-V in C-PCM": 79.4}, {"member": "OH⁻", "note": "Associative.", "ωB97M-V": 45.3, "PBE0-D3(BJ)": 50.9, "r²SCAN-D4": 48.4, "LC-ωPBE-D3(BJ)": 46.4, "CCSD(T)": 49.4, "ωB97M-V in C-PCM": 40.0}, {"member": "H₃O⁺ (hydrolysis)", "note": "Direct. Its record lists a doubt.", "PBE0-D3(BJ)": 121.0, "r²SCAN-D4": 114.6, "LC-ωPBE-D3(BJ)": 139.6, "ωB97M-V in C-PCM": 138.5}, {"member": "HF", "note": "Associative.", "ωB97M-V": 53.5, "PBE0-D3(BJ)": 56.2, "r²SCAN-D4": 47.9, "LC-ωPBE-D3(BJ)": 74.0, "CCSD(T)": 65.8, "ωB97M-V in C-PCM": 66.0}, {"member": "HF₂⁻", "note": "Associative.", "PBE0-D3(BJ)": 57.5, "r²SCAN-D4": 47.7, "LC-ωPBE-D3(BJ)": 67.6, "CCSD(T)": 66.0, "ωB97M-V in C-PCM": 56.5}, {"member": "HF with H₃O⁺", "note": "Associative. Its zero leaves out the coming together of HF and H₃O⁺ from a dilute bath, whose free energy is +21 kJ/mol by ωB97M-V at 1 mol/L, from three waters round each.", "ωB97M-V": 73.9, "PBE0-D3(BJ)": 79.3, "r²SCAN-D4": 75.3, "LC-ωPBE-D3(BJ)": 97.2, "ωB97M-V in C-PCM": 90.3}, {"member": "F⁻ with NH₄⁺", "note": "Associative. Its zero leaves out the coming together of F⁻ and NH₄⁺ from a dilute bath, whose free energy is −6 kJ/mol by ωB97M-V at 1 mol/L, from three waters round each.", "ωB97M-V": 43.4, "PBE0-D3(BJ)": 44.5, "r²SCAN-D4": 42.5, "LC-ωPBE-D3(BJ)": 65.9, "ωB97M-V in C-PCM": 37.8}, {"member": "HF₂⁻ with NH₄⁺", "note": "Associative. Its zero leaves out the coming together of HF₂⁻ and NH₄⁺ from a dilute bath, whose free energy is +11 kJ/mol by ωB97M-V at 1 mol/L, from three waters round each.", "ωB97M-V": 52.6, "PBE0-D3(BJ)": 51.8, "r²SCAN-D4": 46.0, "LC-ωPBE-D3(BJ)": 67.1, "ωB97M-V in C-PCM": 60.6}, {"member": "water, helped by H₃PO₄", "note": "Associative.", "ωB97M-V": 87.2, "PBE0-D3(BJ)": 81.2, "r²SCAN-D4": 76.4, "LC-ωPBE-D3(BJ)": 100.8, "ωB97M-V in C-PCM": 85.3}, {"member": "water, helped by NH₃", "note": "Associative.", "ωB97M-V": 52.9, "PBE0-D3(BJ)": 48.9, "r²SCAN-D4": 44.0, "LC-ωPBE-D3(BJ)": 51.5, "ωB97M-V in C-PCM": 52.4}, {"member": "OH⁻ with N(CH₃)₄⁺", "note": "Associative. Its zero leaves out the coming together of C₄H₁₂N⁺ and OH⁻ from a dilute bath, whose free energy is +6 kJ/mol by ωB97M-V at 1 mol/L, from three waters round each.", "ωB97M-V": 44.8, "PBE0-D3(BJ)": 48.9, "r²SCAN-D4": 46.7, "LC-ωPBE-D3(BJ)": 45.1, "ωB97M-V in C-PCM": 37.9}, {"member": "NH₂O⁻", "note": "Associative.", "ωB97M-V": 41.5, "PBE0-D3(BJ)": 45.9, "r²SCAN-D4": 40.9, "LC-ωPBE-D3(BJ)": 45.5, "ωB97M-V in C-PCM": 41.0}, {"member": "H₂O₂, as an oxidant", "note": "Oxidation in several steps.", "ωB97M-V": 95.0, "PBE0-D3(BJ)": 75.8, "r²SCAN-D4": 61.9, "LC-ωPBE-D3(BJ)": 116.8, "ωB97M-V in C-PCM": 89.3}, {"member": "HO₂⁻, as an oxidant", "note": "Oxidation in several steps.", "ωB97M-V": 29.7, "PBE0-D3(BJ)": 38.4, "r²SCAN-D4": 32.1, "LC-ωPBE-D3(BJ)": 56.4, "ωB97M-V in C-PCM": 29.3}, {"member": "H₂O₂ with HF, as an oxidant", "note": "Oxidation in several steps. Its zero leaves out the coming together of HF and H₂O₂ from a dilute bath, whose free energy is +10 kJ/mol by ωB97M-V at 1 mol/L, from three waters round each.", "ωB97M-V": 85.3, "PBE0-D3(BJ)": 68.6, "r²SCAN-D4": 53.5, "LC-ωPBE-D3(BJ)": 102.2, "ωB97M-V in C-PCM": 80.3}, {"member": "H₂O₂ with F⁻, as an oxidant", "note": "Oxidation in several steps. Its zero leaves out the coming together of F⁻ and H₂O₂ from a dilute bath, whose free energy is −6 kJ/mol by ωB97M-V at 1 mol/L, from three waters round each.", "ωB97M-V": 60.0, "PBE0-D3(BJ)": 57.6, "r²SCAN-D4": 44.3, "LC-ωPBE-D3(BJ)": 105.4, "ωB97M-V in C-PCM": 54.4}, {"member": "H₂O₂ with NH₃, as an oxidant", "note": "Oxidation in several steps. Its zero leaves out the coming together of NH₃ and H₂O₂ from a dilute bath, whose free energy is +3 kJ/mol by ωB97M-V at 1 mol/L, from three waters round each.", "ωB97M-V": 51.9, "PBE0-D3(BJ)": 42.5, "r²SCAN-D4": 33.4, "LC-ωPBE-D3(BJ)": 75.0, "ωB97M-V in C-PCM": 51.5}, {"member": "H₂O₂ with HCl, as an oxidant", "note": "Oxidation in several steps. Its zero leaves out the coming together of Cl⁻, H₃O⁺ and H₂O₂ from a dilute bath, whose free energy is +42 kJ/mol by ωB97M-V at 1 mol/L, from three waters round each.", "ωB97M-V": 86.6, "PBE0-D3(BJ)": 71.7, "r²SCAN-D4": 46.4, "LC-ωPBE-D3(BJ)": 102.7, "ωB97M-V in C-PCM": 77.7}, {"member": "H₂SO₅, as an oxidant", "note": "Oxidation in several steps. Its zero leaves out the coming together of HSO₅⁻ and H₃O⁺ from a dilute bath, whose free energy is +20 kJ/mol by ωB97M-V at 1 mol/L, from three waters round each.", "ωB97M-V": 79.7, "PBE0-D3(BJ)": 61.6, "r²SCAN-D4": 47.8, "LC-ωPBE-D3(BJ)": 94.7, "ωB97M-V in C-PCM": 85.7}, {"member": "ClO⁻, as an oxidant", "note": "Oxidation in several steps.", "ωB97M-V": 34.7, "PBE0-D3(BJ)": 36.6, "r²SCAN-D4": 29.7, "ωB97M-V in C-PCM": 34.1}]}, {"quantity": "the path's highest free energy above the separate reactants at 25 °C, in kJ/mol", "methods_and_checks": ["Each cluster is a free molecule, whose name gives the bond that breaks after a dash, or as atoms 1 and 2 of its SMILES, and one step's rate isn't a film's etch rate. The functionals' values are def2-TZVPD single points by PySCF 2.15.1, in SMD water unless another continuum is named, on B3LYP-D4's structures, which a learned potential proposed, and with B3LYP-D4's vibrations. Any CCSD(T) is Psi4 1.11's DLPNO, with MP2's correction to the basis limit and ωB97M-V's solvation. The separate reactants are the cluster alone, and the etchant with its waters, each at 1 mol/L but for water, which is pure. Every method's barrier is along the path whose top is the lowest found by ωB97M-V, though it may start from a minimum beside that path, and every method's highest free energy is on that same path, which needn't be the lowest by the other methods. These calculations missed their check against measurements. ωB97M-V's barriers are 13 kJ/mol (17%) off on average for molecules in water, and order 49 of 53 clearly different pairs rightly, but its differences are about as far off as the measured ones are large. Against films' etch rates it's 27 kJ/mol (30%) off for Si, Ge and their compounds, and 44 (54%) too low for metals' oxides. It orders only 24 of 35 clear pairs of films rightly, and wrongly makes nitride faster than silica in dilute HF, and Ge slower than Si in H₂O₂.", {"for": ["OH⁻", "H₃O⁺ (hydrolysis)", "water, helped by H₃PO₄", "water, helped by NH₃", "OH⁻ with N(CH₃)₄⁺"], "about": "Water's own path also runs in such a bath, so a barrier above water's doesn't mean that this etchant slows the step."}, {"for": ["H₃O⁺ (hydrolysis)"], "about": "H₃O⁺ has to stay beside the bond, and one of its own few waters attacks, so its barrier is probably higher than in a bath. "}, {"for": ["HF with H₃O⁺", "F⁻ with NH₄⁺", "HF₂⁻ with NH₄⁺", "OH⁻ with N(CH₃)₄⁺", "H₂O₂ with HF, as an oxidant", "H₂O₂ with F⁻, as an oxidant", "H₂O₂ with NH₃, as an oxidant", "H₂O₂ with HCl, as an oxidant", "H₂SO₅, as an oxidant"], "about": "The etchant's parts start together, and the cost of bringing them together from a dilute bath is left out."}, {"for": ["H₂O₂, as an oxidant", "HO₂⁻, as an oxidant", "H₂O₂ with HF, as an oxidant", "H₂O₂ with F⁻, as an oxidant", "H₂O₂ with NH₃, as an oxidant", "H₂O₂ with HCl, as an oxidant", "H₂SO₅, as an oxidant"], "about": "In our oxidations by peroxides, ωB97M-V is on average 14 kJ/mol (about 12% of the barrier) above CCSD(T) at 100 highest saddles whose O–O is over 1.7 Å, by up to 49, but on average level with it at 292 shorter ones. So a barrier with a long O–O is probably too high, and its choice between two mechanisms with unlike O–O lengths is unreliable."}, {"for": ["H₂O₂, as an oxidant", "HO₂⁻, as an oxidant", "H₂O₂ with HF, as an oxidant", "H₂O₂ with F⁻, as an oxidant", "H₂O₂ with NH₃, as an oxidant", "H₂O₂ with HCl, as an oxidant", "H₂SO₅, as an oxidant", "ClO⁻, as an oxidant"], "about": "The products' complex is the lowest oxidised form that was found, which may lie further steps beyond the last saddle."}, {"for": ["ClO⁻, as an oxidant"], "about": "The search sought only the transfer of the oxidant's O, and not of its Cl, which may be much faster."}], "members": [{"member": "water", "ωB97M-V": 74.4, "PBE0-D3(BJ)": 77.0, "r²SCAN-D4": 70.2, "LC-ωPBE-D3(BJ)": 92.8, "ωB97M-V in C-PCM": 79.4}, {"member": "OH⁻", "ωB97M-V": 35.5, "PBE0-D3(BJ)": 38.8, "r²SCAN-D4": 31.2, "LC-ωPBE-D3(BJ)": 43.6, "CCSD(T)": 39.5, "ωB97M-V in C-PCM": 25.2}, {"member": "H₃O⁺ (hydrolysis)", "PBE0-D3(BJ)": 121.0, "r²SCAN-D4": 114.6, "LC-ωPBE-D3(BJ)": 139.6, "ωB97M-V in C-PCM": 138.5}, {"member": "HF", "ωB97M-V": 53.5, "PBE0-D3(BJ)": 56.2, "r²SCAN-D4": 47.9, "LC-ωPBE-D3(BJ)": 74.0, "CCSD(T)": 65.8, "ωB97M-V in C-PCM": 66.0}, {"member": "HF₂⁻", "PBE0-D3(BJ)": 57.5, "r²SCAN-D4": 47.7, "LC-ωPBE-D3(BJ)": 67.6, "CCSD(T)": 66.0, "ωB97M-V in C-PCM": 56.5}, {"member": "HF with H₃O⁺", "ωB97M-V": 73.9, "PBE0-D3(BJ)": 79.3, "r²SCAN-D4": 75.3, "LC-ωPBE-D3(BJ)": 97.2, "ωB97M-V in C-PCM": 90.3}, {"member": "F⁻ with NH₄⁺", "ωB97M-V": 43.4, "PBE0-D3(BJ)": 44.5, "r²SCAN-D4": 42.5, "LC-ωPBE-D3(BJ)": 65.9, "ωB97M-V in C-PCM": 37.8}, {"member": "HF₂⁻ with NH₄⁺", "ωB97M-V": 52.6, "PBE0-D3(BJ)": 51.8, "r²SCAN-D4": 46.0, "LC-ωPBE-D3(BJ)": 67.1, "ωB97M-V in C-PCM": 60.6}, {"member": "water, helped by H₃PO₄", "ωB97M-V": 87.2, "PBE0-D3(BJ)": 81.2, "r²SCAN-D4": 76.4, "LC-ωPBE-D3(BJ)": 100.8, "ωB97M-V in C-PCM": 85.3}, {"member": "water, helped by NH₃", "ωB97M-V": 52.9, "PBE0-D3(BJ)": 48.9, "r²SCAN-D4": 44.0, "LC-ωPBE-D3(BJ)": 51.5, "ωB97M-V in C-PCM": 52.4}, {"member": "OH⁻ with N(CH₃)₄⁺", "ωB97M-V": 29.9, "PBE0-D3(BJ)": 31.4, "r²SCAN-D4": 26.8, "LC-ωPBE-D3(BJ)": 34.7, "ωB97M-V in C-PCM": 18.7}, {"member": "NH₂O⁻", "ωB97M-V": 21.7, "PBE0-D3(BJ)": 21.5, "r²SCAN-D4": 15.7, "LC-ωPBE-D3(BJ)": 28.3, "ωB97M-V in C-PCM": 15.1}, {"member": "H₂O₂, as an oxidant", "ωB97M-V": 95.0, "PBE0-D3(BJ)": 75.8, "r²SCAN-D4": 61.9, "LC-ωPBE-D3(BJ)": 116.8, "ωB97M-V in C-PCM": 89.3}, {"member": "HO₂⁻, as an oxidant", "ωB97M-V": 29.7, "PBE0-D3(BJ)": 33.5, "r²SCAN-D4": 24.1, "LC-ωPBE-D3(BJ)": 56.4, "ωB97M-V in C-PCM": 22.4}, {"member": "H₂O₂ with HF, as an oxidant", "ωB97M-V": 85.3, "PBE0-D3(BJ)": 68.6, "r²SCAN-D4": 53.5, "LC-ωPBE-D3(BJ)": 102.2, "ωB97M-V in C-PCM": 80.3}, {"member": "H₂O₂ with F⁻, as an oxidant", "ωB97M-V": 60.0, "PBE0-D3(BJ)": 57.6, "r²SCAN-D4": 44.3, "LC-ωPBE-D3(BJ)": 105.4, "ωB97M-V in C-PCM": 50.0}, {"member": "H₂O₂ with NH₃, as an oxidant", "ωB97M-V": 51.9, "PBE0-D3(BJ)": 42.5, "r²SCAN-D4": 33.4, "LC-ωPBE-D3(BJ)": 75.0, "ωB97M-V in C-PCM": 51.5}, {"member": "H₂O₂ with HCl, as an oxidant", "ωB97M-V": 86.6, "PBE0-D3(BJ)": 71.7, "r²SCAN-D4": 46.4, "LC-ωPBE-D3(BJ)": 102.7, "ωB97M-V in C-PCM": 77.7}, {"member": "H₂SO₅, as an oxidant", "ωB97M-V": 79.7, "PBE0-D3(BJ)": 61.6, "r²SCAN-D4": 47.8, "LC-ωPBE-D3(BJ)": 94.7, "ωB97M-V in C-PCM": 85.7}, {"member": "ClO⁻, as an oxidant", "ωB97M-V": 34.7, "PBE0-D3(BJ)": 36.6, "r²SCAN-D4": 29.7, "ωB97M-V in C-PCM": 34.1}]}, {"quantity": "the free energy of the whole reaction with the neutral reagent, between separate molecules with no explicit water at 25 °C, in kJ/mol", "methods_and_checks": ["Each cluster is a free molecule, whose name gives the bond that breaks after a dash, or as atoms 1 and 2 of its SMILES, and one step's rate isn't a film's etch rate. The functionals' values are def2-TZVPD single points by PySCF 2.15.1, in SMD water unless another continuum is named, on B3LYP-D4's structures, which a learned potential proposed, and with B3LYP-D4's vibrations. Any CCSD(T) is Psi4 1.11's DLPNO, with MP2's correction to the basis limit and ωB97M-V's solvation. The separate reactants are the cluster alone, and the etchant with its waters, each at 1 mol/L but for water, which is pure.", "Against eight measured equilibria, ωB97M-V's net reactions are 28 kJ/mol (109%) too favourable for the four in which HF replaces a borate's OH, and 6 (47%) off on average for the rest.", {"for": ["HF"], "about": "Against the NBS tables (Wagman et al., J. Phys. Chem. Ref. Data 11, Suppl. 2, 1982), ωB97M-V in SMD hydrates a lone HF 14 kJ/mol (43%) too weakly, and a water 4 kJ/mol (16%) too strongly, which by itself makes the side with HF too high."}], "members": [{"member": "water", "ωB97M-V": -113.5, "PBE0-D3(BJ)": -97.4, "r²SCAN-D4": -110.1, "LC-ωPBE-D3(BJ)": -104.4, "CCSD(T)": -109.9, "ωB97M-V in C-PCM": -118.1}, {"member": "HF", "ωB97M-V": -149.4, "PBE0-D3(BJ)": -131.7, "r²SCAN-D4": -147.5, "LC-ωPBE-D3(BJ)": -139.3, "CCSD(T)": -146.2, "ωB97M-V in C-PCM": -151.3}, {"member": "H₂O₂, as an oxidant", "ωB97M-V": -474.8, "PBE0-D3(BJ)": -453.6, "r²SCAN-D4": -466.1, "LC-ωPBE-D3(BJ)": -467.4, "CCSD(T)": -481.9, "ωB97M-V in C-PCM": -472.3}, {"member": "H₂SO₅, as an oxidant", "ωB97M-V": -497.0, "PBE0-D3(BJ)": -475.6, "r²SCAN-D4": -480.7, "LC-ωPBE-D3(BJ)": -493.1, "CCSD(T)": -501.7, "ωB97M-V in C-PCM": -493.6}], "agreement": {"margin": 4.0, "all methods": {"on_each_member's_sign": {"agree": 4, "disagree": 0}, "on_each_pair's_order": {"agree": 6, "disagree": 0}}, "PBE0-D3(BJ) against ωB97M-V": {"on_each_member's_sign": {"agree": 4, "disagree": 0}, "on_each_pair's_order": {"agree": 6, "disagree": 0}, "mean_difference": 19.1, "mean_absolute_difference_as_percent_of_the_mean_size": 6.2, "mean_absolute_difference_in_changes_between_members_as_percent_of_their_mean_size": 1.3}, "r²SCAN-D4 against ωB97M-V": {"on_each_member's_sign": {"agree": 4, "disagree": 0}, "on_each_pair's_order": {"agree": 6, "disagree": 0}, "mean_difference": 7.58, "mean_absolute_difference_as_percent_of_the_mean_size": 2.5, "mean_absolute_difference_in_changes_between_members_as_percent_of_their_mean_size": 3.3}, "LC-ωPBE-D3(BJ) against ωB97M-V": {"on_each_member's_sign": {"agree": 4, "disagree": 0}, "on_each_pair's_order": {"agree": 6, "disagree": 0}, "mean_difference": 7.62, "mean_absolute_difference_as_percent_of_the_mean_size": 2.5, "mean_absolute_difference_in_changes_between_members_as_percent_of_their_mean_size": 1.4}, "CCSD(T) against ωB97M-V": {"on_each_member's_sign": {"agree": 4, "disagree": 0}, "on_each_pair's_order": {"agree": 6, "disagree": 0}, "mean_difference": -1.25, "mean_absolute_difference_as_percent_of_the_mean_size": 1.5, "mean_absolute_difference_in_changes_between_members_as_percent_of_their_mean_size": 2.7}, "ωB97M-V in C-PCM against ωB97M-V": {"on_each_member's_sign": {"agree": 4, "disagree": 0}, "on_each_pair's_order": {"agree": 6, "disagree": 0}, "mean_difference": -0.15, "mean_absolute_difference_as_percent_of_the_mean_size": 1.0, "mean_absolute_difference_in_changes_between_members_as_percent_of_their_mean_size": 1.9}}}]}